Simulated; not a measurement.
{"formula": "TlBr", "space_group": "Pm-3m", "property": "the elastic constants, and the bulk, shear and Young's moduli, in a hybrid", "method": {"name": "small strains in a hybrid, starting from the crystal as relaxed in r²SCAN0", "program": "dft", "run_in": "r²SCAN0", "as_run": ["The DFT code strained the relaxed crystal in r²SCAN0. Its stresses are corrected for a coarse k-mesh by runs of r²SCAN."], "in_general": "The crystal is strained slightly along each independent direction, in the hybrid that relaxed it and its own magnetic order. Each cell's atoms are relaxed on a coarse k-mesh, and r²SCAN's change of stress on a fine one corrects for that, except in a magnetic or correlated insulator, or where a strain nearly closes r²SCAN's gap. The moduli are Hill's means at 0 K. The DFT code relaxes the crystal and each strained cell's atoms, and gives the stresses. Our own scripts combine them and fit the constants."}, "notes": ["The DFT code strained the relaxed crystal in r²SCAN0. Its stresses are corrected for a coarse k-mesh by runs of r²SCAN."], "structure": {"cell": {"a": 3.998}, "sites": [["Tl", "1a", 0, 0, 0], ["Br", "1b", 0.5, 0.5, 0.5]], "relaxed_in": "r²SCAN0", "starting_structure": "a measured one from the Crystallography Open Database"}, "values": {"bulk_modulus_in_GPa": 24, "shear_modulus_in_GPa": 10, "Young's_modulus_in_GPa": 27}, "notes_on_the_results": {"notes": ["Elastic constants in GPa (atoms relaxed under strains of about 1%): C₁₁ = 42.3, C₁₂ = 15.2, C₄₄ = 8.5.", "A polycrystal, by Hill's mean: bulk modulus 24.2 GPa, shear modulus 10.2 GPa, Young's modulus 26.9 GPa, Poisson's ratio 0.32.", "Held at the hybrid's lattice and not its own, and with its atoms relaxed, r²SCAN gives a bulk modulus of 24.5 GPa and a shear modulus of 10.2 GPa."]}, "run_times": {"this_calculation": ["r²SCAN relaxation in a fixed cell for the elastic constants, 3 runs (2 atoms, 250 k-points, 1 step): 2 to 4 s each on 4 vCPUs (AMD EPYC), summing to 9 s.", "r²SCAN0 relaxation in a fixed cell for the elastic constants, 2 runs (2 atoms, 5×5×5 k-mesh, 1 step): 10 s each on 16 vCPUs (AMD EPYC).", "r²SCAN single point for the elastic constants, 4 runs (2 atoms): from 1 s (5×5×5 k-mesh) to 1 s (250 k-points) on 4 vCPUs (AMD EPYC), summing to 4 s.", "Together these used 6.2 vCPU-minutes."]}}